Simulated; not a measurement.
{"formula": "LaYZn2As2O2", "space_group": "P4mm", "property": "point defect", "of": {"defect": "Y vacancy"}, "method": {"name": "HSE06 supercell at one k-point, with the atoms held where r²SCAN left them after a search in PBEsol, and corrected for its size", "program": "VASP 6.6.1, with our DFT code for the band gap and the permittivities, and pydefect 0.10.1 for the correction"}, "notes": ["Charges from +1 to −3 were calculated, in a supercell of 64 atoms whose images lie 11.4 Å apart. There, at one mean-value k-point, away from Γ, VASP relaxed 18 defect structures with PBEsol, and then, with r²SCAN, the best at each charge that the defect held. A relaxation stops, often at its first step in the second functional, once it is predicted to gain under 4 meV more in the first or 8 meV in the second, and that gain is counted. One that runs out of steps may have up to 50 meV left. The size correction (after Kumagai and Oba) uses a static permittivity of 19 to 28 by axis.", "A shallow level's depth isn't the hybrid's own, since the model takes its mass and permittivity from the study in r²SCAN.", "The remaining notes are on the crystal's structure and ground state.", "The gap in r²SCAN is typically 20 to 30% too narrow, by our tests."], "caution": "Some of these results are doubtful; see the notes after them.", "values": {"host_band_gap_eV": 1.57, "stable_charges": [0, -1, -2, -3], "transition_levels": [{"charges": "0/-1", "above_valence_band_eV": 0.01, "below_conduction_band_eV": 1.56, "kind": "shallow acceptor"}, {"charges": "-1/-2", "above_valence_band_eV": null, "below_conduction_band_eV": null}, {"charges": "-2/-3", "above_valence_band_eV": null, "below_conduction_band_eV": null}]}, "structure": {"cell": {"a": 4.014, "c": 9.005}, "sites": [["La", "1a", 0, 0, 0], ["Y", "1b", 0.5, 0.5, 0.2555], ["Zn", "2c", 0.5, 0, 0.6294], ["As", "1a", 0, 0, 0.456], ["As", "1b", 0.5, 0.5, 0.8042], ["O", "2c", 0.5, 0, 0.1415]], "relaxed_in": "r²SCAN", "starting_structure": "a calculated one from the Open Quantum Materials Database"}, "ground_state": {"method": "r²SCAN", "program": "our DFT code", "energy_above_hull_meV_per_atom": 10, "magnetic_order": "none"}, "notes_on_the_results": {"notes": ["VASP then ran HSE06 on two of the defect's structures and on the perfect cell, with the atoms held. Those are the states that were stable in r²SCAN or might become so, and the hybrid hasn't tested any other charge. The valence-band top is the perfect cell's highest level, moved by r²SCAN's step from its k-point to the true top, and the gap of 1.6 eV is HSE06's by our DFT code.", "A hybrid can put a charge's structures and spins in another order than r²SCAN does, and tends to favour bonds between anions. So any other one that r²SCAN had relaxed was to be repeated too, if by r²SCAN's differences of energy it would come within 0.2 eV of being stable in HSE06, within 0.5 eV at a charge that HSE06 hadn't yet run, or within 0.8 eV where it has more such bonds than r²SCAN's choice. None came so near.", "As the Fermi level rises through the gap, the defect's charge goes from 0 to −1, then −2, then −3. (0/−1) is shallow: no deeper state of its hole was found, and a hydrogen-like model with a calculated band mass of 0.63 free-electron masses binds it by roughly 0.014 eV. No positive state was found to be stable in the gap.", "At a charge of −3, its 4 nearest O (at first 2.25 Å away) move about 0.3 Å outwards.", "In HSE06 some of the charge is in a band at a charge of −2, so that state is left out.", "At a charge of 0 at least one starting structure didn't settle, or rearranged the whole cell, and is left out. At a charge of −1 or above, the vacancy's holes can bond the anions around it in many ways. So further starting structures brought those anions together, or moved one towards the empty site. The most promising new structures, if any, were also relaxed in r²SCAN, and count where it finds them clearly lower. A still lower one isn't ruled out.", "A state at a charge of −2 isn't counted, since some of the charge is in a band.", "Separate calculations, on this crystal or similar ones, suggest that, at a charge of +1, 0 or −1, the vacancy may have a lower structure than this search found, in which an atom of another element has left its own site for the empty one. So the values that this is estimated to change most aren't given, and others may be off by some tenths of an eV. The other values and notes are for the structures that were found, which may persist behind a barrier that wasn't calculated."], "on_the_method": {"known_error": "This sort of defect wasn't checked systematically, but donors' levels deeper than 0.1 eV were 0.3 eV from measured ones on average, and anion vacancies' 0.5 eV."}}, "run_times": {"this_property": ["Our DFT code, r²SCAN single point (8 atoms, 64 k-points): 22 s on 4 vCPUs (Intel Xeon).", "Our DFT code, HSE06 single point with band energies (8 atoms, 147 k-points, bands at 1 k-point): 1.8 min on 16 vCPUs (Intel Xeon).", "Our DFT code, r²SCAN single point with band energies (8 atoms, 128 k-points, bands at 4 k-points): 14 s on 4 vCPUs (Intel Xeon).", "Our DFT code, r²SCAN DFPT Γ-point phonons, permittivity and Born charges with their ground state (8 atoms, 144 k-points, 486-point k-mesh for the density and further k-points of its own for the field's response): 90 s on 16 vCPUs (Intel Xeon).", "pydefect, finite-size charge corrections, 20 runs: 1 to 3 s each on 4 vCPUs, summing to 35 s.", "Its runs, timed or not, include those on the perfect crystal, and the semilocal search for the defect's structures."]}}